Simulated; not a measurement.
{"property": "adsorption energy", "adsorbate": "OH", "adsorbate_name": "hydroxyl radical", "adsorbate_formula": "HO", "surface": "bare Ni(100)", "series": ["Adsorption of OHx on bare Ni(100), changing the number of H", "Adsorption of the radicals CH3, NH2, OH and F on bare Ni(100), changing the element"], "definition": "The energy of the slab with one adsorbate, less those of the relaxed clean slab and the free adsorbate, so that a negative one means binding. It has no zero-point, thermal or spin–orbit term.", "method": "Plane-wave PAW DFT, with a dipole correction and Gaussian smearing of 0.2 eV, extrapolated to none. r²SCAN+rVV10 relaxed the slabs at a cutoff of 570 eV with a shifted 2×2 mesh, and their energies are single points with a Γ-centred 3×3 mesh. rev-vdW-DF2, vdW-DF2 and RPBE each relaxed the lowest structure and its references again, with no search of its own (so a looser form may be lower in it) and with the slab scaled to its own lattice, at 510 eV (570 for vdW-DF2). The free adsorbate is in a box, at Γ with 0.01 eV of smearing. The DFT code's cutoffs are the middle of a smooth edge, and its single points have its search for lower electronic states. Its runs with the adsorbate are spin-polarised, with a free moment.", "slab": "The slab was cut from the bulk crystal, with 4 atomic layers. The lowest 2 are held at the bulk's places. Its cell has 64 Ni, and one adsorbate on one side, which is 1.04 per nm².", "search": "The learned potential PET-MAD with D3 and another learned potential proposed poses from 208 starts and 24 further moves. DFT took a few steps in 7 trials, and went on to relax 2. The search was for the whole molecule, and didn't look for its reactions, whose products may lie much lower. Starts were put in contact, so a barrier may lie between the gas and a structure here.", "known_errors": "Against 21 measured energies of atoms, CH₃, CO and NO on late transition metals, most at a higher coverage than ours, r²SCAN+rVV10 failed our check. It missed them by 0.55 eV on average (23% of their mean), always binding too strongly, and changes between like cases by 0.14 eV (38%). The other methods' errors in the energies were 20% in rev-vdW-DF2, 8% in vdW-DF2 and 8% in RPBE. For CO and NO alone r²SCAN+rVV10's error was 51%, and it put CO on another site on 4 of 5 metals where it is measured on top. Against the RPA on its own structures, on Cu, Ru, Mo and TiN, r²SCAN+rVV10 bound molecules more strongly by 0.42 eV on average (44%, in 38 cases), and atoms and radicals by 0.45 eV (12%, in 17). rev-vdW-DF2 did so by 21% and 13%. In 70 random cases, two searches that were at least as thorough as this one differed by over 0.05 eV in five (by up to 1.2 eV, or about 50%), and in a sixth only one of them found a minimum with the molecule whole. So a lower structure is missed in a few per cent or more. In 25 cases, 1.3 to 2 times the area moved the energy by 0.02 eV on average (1%), and 0.19 at most. On ten metallic faces two more held layers moved CO's and O's energies by 0.06 eV on average (2%), and by 0.13 at most.", "adsorption_energy_eV": {"r²SCAN+rVV10": -4.05, "rev-vdW-DF2": -3.66, "vdW-DF2": -3.22, "RPBE": -3.02}, "agreement": "The 4 functionals agree on the sign. They span 1.03 eV, or 25% of r²SCAN+rVV10's value.", "in_r²SCAN+rVV10": {"geometry": {"about": "A bond here is a distance within 0.4 Å of the sum of two covalent radii, or 0.3 Å with H.", "binding": "Its O is bonded to 4 Ni of the surface.", "bonds_to_the_surface": {"adsorbate O to surface Ni": {"ang": [2.09, 2.09, 2.09, 2.09], "bond_index_ICOBI": [0.17, 0.17, 0.17, 0.17]}}, "height_of_its_lowest_O_over_the_outermost_Ni_ang": 1.17, "its_most_changed_bonds_free_and_adsorbed_ang": {"O–H": [[0.973, 0.966]]}, "largest_move_in_the_slab_but_for_H_ang": {"Ni": 0.08}, "shortest_distance_to_its_periodic_images_ang": 9.8}, "parts_of_the_energy_eV": {"straining_the_slab": 0.1, "straining_the_adsorbate": 0.01, "joining_the_two_in_those_shapes": -4.16}, "rVV10's_term_within_the_whole_eV": -0.14, "bader_charges_e": {"net_on_the_adsorbate's_atoms": -0.61, "at_its_closest_bonds_before_and_after": {"adsorbate O": [-0.56, -1.2], "surface Ni": [-0.01, 0.19]}}, "dipole_of_the_free_adsorbate_debye": 1.64, "work_function_clean_and_covered_eV": [5.03, 4.55], "d_band_centre_of_the_clean_site_from_the_fermi_level_eV": {"Ni": -1.71}, "moments_muB": {"free_adsorbate": 1.0, "clean_slab": 48.78, "slab_with_the_adsorbate": 49.18, "of_which_on_the_adsorbate_by_hirshfeld": 0.09, "sum_of_the_slab's_atoms'_sizes_clean_and_covered": [48.8, 49.1]}, "vibrations": {"about": "Harmonic and unscaled. The slab is fixed but for atoms bonded to the adsorbate (unless 6.5 or more times as heavy as their partner), so some modes are partly the slab's. The zero-point change is with all of it fixed. The adsorbed list has only modes with over 12% of their kinetic energy on the adsorbate. Modes against the surface are rough, and those under 100 cm⁻¹ aren't listed.", "free_per_cm": [3716], "adsorbed_per_cm": [3733, 693, 692, 390, 236, 236, 184, 184], "change_of_zero_point_energy_on_adsorption_eV": 0.13}, "other_relaxed_structures": [{"binding": "Its O is bonded to 2 Ni of the surface.", "closest_bonds": ["adsorbate O to surface Ni, 1.91 Å", "adsorbate O to surface Ni, 1.91 Å"], "energy_from_the_same_zero_eV": -3.76}], "structure": {"about": "In Å, from the slab's nearest atom, with z along the outward normal.", "cell_ang": [[9.801, 0.0, 0.0], [0.0, 9.801, 0.0], [0.0, 0.0, 22.0]], "adsorbate": ["O -1.25 -1.25 1.11", "H -1.25 -1.25 2.08"], "nearest_atoms_of_the_slab": ["Ni 0.00 0.00 0.00", "Ni -2.50 0.00 0.00", "Ni 0.00 -2.50 0.00", "Ni -2.50 -2.50 0.00", "Ni -1.25 -1.25 -1.78", "Ni -1.25 1.20 -1.74", "Ni -3.70 -1.25 -1.74", "Ni 1.20 -1.25 -1.74", "Ni -1.25 -3.70 -1.74", "Ni -2.47 2.44 -0.08"]}}, "as_the_other_functionals_relaxed_it": {"rev-vdW-DF2": {"lattice_longer_by_percent": 0.9, "bond_from_its_O_to_Ni_ang": 2.1}, "vdW-DF2": {"lattice_longer_by_percent": 4.4, "bond_from_its_O_to_Ni_ang": 2.17}, "RPBE": {"lattice_longer_by_percent": 2.5, "bond_from_its_O_to_Ni_ang": 2.15}}, "orbital_levels_from_the_vacuum_eV": {"about": "An empty level within 1.2 eV of the vacuum is left out.", "r²SCAN+rVV10": {"free_adsorbate": {"highest_filled": -7.69, "lowest_empty": -5.34}}}, "runs_below": "They are those on the slab with its adsorbate, and any that ran out of memory. The references' had like inputs, and are left out with their warnings. The first steps were stopped after six on purpose, which the DFT code can call a failure.", "run_times": ["relaxations with a learned potential, and not DFT (66 atoms): 5 s on one shared H100.", "search for poses with the learned potential PET-MAD-S 1.6.0 and D3 (66 atoms): 229 s on 16 vCPUs (Intel Xeon).", "r²SCAN+rVV10 first steps from several poses in the DFT code, 2 runs (66 atoms): 1,688 to 2,365 s each on 8 vCPUs (Intel Xeon).", "r²SCAN+rVV10 relaxation (66 atoms): 791 s on 8 vCPUs (Intel Xeon).", "run in the DFT code that needed more memory: 1,232 s on 8 vCPUs (AMD EPYC).", "r²SCAN+rVV10 forces at displaced structures, for vibrations, in the DFT code (66 atoms): 6,600 s on 16 vCPUs (AMD EPYC).", "r²SCAN+rVV10 single point, 2 runs (66 atoms): 1,145 to 1,767 s each on 16 vCPUs (AMD EPYC, Intel Xeon).", "rev-vdW-DF2 relaxation (66 atoms): 205 s on 8 vCPUs (Intel Xeon).", "rev-vdW-DF2 single point (66 atoms): 127 s on 16 vCPUs (AMD EPYC).", "vdW-DF2 relaxation (66 atoms): 207 s on 8 vCPUs (Intel Xeon).", "vdW-DF2 single point (66 atoms): 158 s on 16 vCPUs (AMD EPYC).", "RPBE relaxation (66 atoms): 150 s on 8 vCPUs (Intel Xeon).", "RPBE single point (66 atoms): 198 s on 16 vCPUs (Intel Xeon)."]}